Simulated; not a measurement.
{"formula": "IrCu2Zn5", "space_group": "I4/mmm", "property": "Bader charges", "method": {"name": "r²SCAN, with Bader's analysis of the density", "program": "our DFT code", "known_error": "In our tests on over 100 crystals, our DFT code's and VASP's mean charges of an element differed by 0.01 e in the median, and by about 0.3 e at most, in perchlorates, where our DFT code's match a calculation with all the electrons."}, "notes": ["Sites are numbered by element in the order of the structure's list, and are given only where an element's atoms differ by 0.05 e or more.", "A Bader charge is not an oxidation state: in a salt it's usually smaller, and in an alloy it also counts how the atoms share the space.", "Our own script averages the atoms' charges, and gives any maximum of the density on a bond between two like atoms of a non-metal or metalloid to those atoms.", "Electrons between the atoms, as in an electride, count as an atom's unless the density has a maximum there.", "The values leave out spin–orbit coupling."], "values": {"mean_charges_e": {"Ir": -1.05, "Cu": -0.17, "Zn": 0.28}, "charges_of_unlike_sites_e": {"Zn1": 0.38, "Zn2": 0.25}, "mean_basin_volumes_Å3": {"Ir": 19.8, "Cu": 12.7, "Zn": 11.8}}, "structure": {"cell": {"a": 3.85, "c": 14.044}, "sites": [["Ir", "2a", 0, 0, 0], ["Cu", "4e", 0, 0, 0.2466], ["Zn", "2b", 0, 0, 0.5], ["Zn", "8g", 0, 0.5, 0.1306]], "relaxed_in": "r²SCAN", "starting_structure": "a calculated one from the Alexandria database"}, "ground_state": {"method": "r²SCAN", "program": "our DFT code", "energy_above_hull_meV_per_atom": 20, "magnetic_order": "none"}, "run_times": {"this_property": ["Our DFT code, r²SCAN single point with Bader charges (8 atoms, 972 k-points): 27 s on 4 vCPUs (AMD EPYC)."]}}